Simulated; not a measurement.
{"formula": "Sc4NiRu", "space_group": "P4/mmm", "property": "magnetic ground state among collinear orders", "method": {"name": "r²SCAN", "program": "dft", "known_error": "On metals of V to Ni other than oxides and halides in our tests, it told rightly whether a magnet has a net moment or is an antiferromagnet in 82 of 96, made strong magnets' net moments 14% too large on average, and gave moments to 13 of 22 that have no magnetic order. Its competing phases and elements may have used any of our builds. Put on one zero, their energies agreed within 0.13 meV per atom in nine of ten, but about one magnetic run in fifty ended in another state."}, "notes": ["The moments are spins alone, and a site's is that within a sphere whose radius is about 0.4 of its atom's shortest bond.", "A label such as Sc1 counts that element's sites, in the structure's order.", "Plain r²SCAN's moments in the antiferromagnetic metals that we tested were about right where the measured ones are large, but 1 to 2 μB too high where those are about 2 μB or less. Plain r²SCAN also gives moments, small or large, to many metals that have no magnetic order."], "caution": "Some of these results are doubtful; see the notes after them.", "structure": {"cell": {"a": 3.196, "c": 11.513}, "sites": [["Sc", "2g", 0, 0, 0.3671], ["Sc", "2h", 0.5, 0.5, 0.1305], ["Ni", "1a", 0, 0, 0], ["Ru", "1d", 0.5, 0.5, 0.5]], "relaxed_in": "r²SCAN", "starting_structure": "a calculated one from the Alexandria database"}, "values": {"magnetic_order": "antiferromagnetic", "kind_of_order_is_decided_in_this_method": true, "net_moment_μB_per_formula_unit": 0.0, "site_moments_μB": {"Sc1": [0.04, -0.04], "Ni": [0.2, -0.2]}, "list_of_orders": [{"order": "the ground state's order (spins opposed in all of the Ni–Ni pairs at 11.51 Å)", "energy_meV_per_magnetic_atom": -9.5}, {"order": "no moments", "energy_meV_per_magnetic_atom": 0}]}, "ground_state": {"method": "r²SCAN", "program": "dft", "energy_above_hull_meV_per_atom": 37}, "notes_on_the_results": {"notes": ["By their coarse meshes of k-points, the list's energies can be several meV off.", "Spins are parallel out to 10.11 Å, and opposed in 1/5 of the Ni–Ni pairs at 11.52 Å and in all at 11.95 Å. The spins form alternating (001) layers, 11.5 Å apart. Only some starts reach its moments, and DFT often gives such a metal moments that the real one lacks, so this one's may not be real.", "This is the lowest state found from eight collinear starts. The list's distances and energies, per Ni, are from rougher runs with fewer k-points, on the structure relaxed from parallel spins. With the full k-points, and relaxed only where that promised a gain, this state lies 4.9 meV per Ni below the state without moments. Relaxing this order promised next to no gain, so its structure is the one to which the parallel start relaxed."]}}